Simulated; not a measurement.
{"formula": "La4GeBi2", "space_group": "I-42d", "property": "electron–phonon coupling and superconductivity", "method": {"name": "An attempt at harmonic phonons and their coupling to the electrons by linear response in r²SCAN, without spin–orbit coupling, and then at the isotropic Eliashberg equations, with an assumed μ* of 0.13, the conventional value (arXiv:cond-mat/9604124), which we take at the phonons' root mean square energy", "program": "dft", "known_error": "In our tests on 39 superconductors it gave 0.3 to 5.5 times the measured transition temperature, and typically 1.3 times, on 20 its λ was typically 1.5 times the value inferred from experiment, and a few metals that hardly superconduct, or don't, got transitions of up to 12 K."}, "notes": ["Spin fluctuations are left out, and if they are strong here they would lower the transition, or remove it. Spin–orbit coupling is left out, which may matter with Bi.", "The second relaxation and the linear response have no dispersion forces."], "caution": "Some of these results are doubtful; see the notes after them.", "structure": {"cell": {"a": 9.618, "c": 9.842}, "sites": [["La", "16e", 0.0688, 0.1944, 0.2953], ["Ge", "4a", 0, 0, 0], ["Bi", "8d", 0.3871, 0.25, 0.125]], "relaxed_in": "r²SCAN+rVV10", "starting_structure": "a calculated one, made by putting other elements into a structure from the Materials Project or the Crystallography Open Database and relaxing it with the learned potential PET-OMat"}, "values": {"electron_phonon_coupling_lambda": null, "superconducting_temperature_K": null}, "ground_state": {"method": "r²SCAN+rVV10", "program": "dft", "energy_above_hull_meV_per_atom": 20, "magnetic_order": "ferromagnetic"}, "notes_on_the_results": {"notes": ["No value is given. The ground state has moments, which a run in PBEsol didn't keep, and this calculation is of the crystal without them.", "The run's numbers follow all the same. They may be far off.", "The DFT code relaxed the crystal again in r²SCAN, where its volume is 1.1% larger. Linear response gave its harmonic phonons and their coupling to the electrons, on a mesh that stands for a supercell 14 Å wide. The electrons' smearing of 0.4 eV, with which the phonons were calculated, can hide a weak charge-density wave. For the sums over the Fermi surface, the phonons and their coupling were interpolated onto a much denser mesh.", "Coupling: λ = 0.81, with 1.02 states per eV per atom at r²SCAN's Fermi level. The density of states is averaged over much less than 0.1 eV, and a mean over that range differs from it. The phonons that couple have a logarithmic mean of 7.6 meV and a root mean square of 9.2 meV, so λ⟨ω²⟩ = 68 meV². That product goes inversely as the mass of the atoms that move, so it weighs light atoms most, and compares the strength of scattering only between crystals of like masses. The highest phonon is 19.8 meV.", "Phonons under 7.4 meV give half of λ. By wavevector, the 44% of the zone that couples most strongly gives half. The three lowest of the 42 branches give 19%. By the atoms that move, La gives 0.46, Ge gives 0.09 and Bi gives 0.26.", "Transition: the isotropic Eliashberg equations give 3.3 K with an assumed repulsion of μ* = 0.13 at the phonons' root mean square energy, 4.2 K with 0.10 and 2.5 K with 0.16. McMillan's formula gives 3.5 K, and Allen and Dynes's 3.6 K.", "The anisotropic equations, which let the gap vary over the Fermi surface as it can in a clean crystal, and follow the density of states away from the Fermi level, give 3.5 K. At a quarter of that temperature, the middle 90% of the states at the Fermi level have gaps of 0.41 to 0.63 meV, a spread of 41% of their mean.", "The coupling makes the electrons 1 + λ = 1.81 times as heavy, and with that their heat capacity over the temperature is γ = 30.36 mJ/(mol K²) per formula unit. The bands alone give a plasma energy of E = 1.9 eV and a Fermi speed of v = 0.22 × 10⁶ m/s, in the mean over directions. Without defects, the London penetration depth is then ħc√(1 + λ)/E = 137 nm. Mitrović's fit gives a superconducting gap of Δ = 0.523 meV for the isotropic transition, and so a coherence length of ħv/(πΔ(1 + λ)) = 47.9 nm.", "With an eighth of the points on the mesh for the Fermi surface, λ comes out 2% lower, and the transition 0.2 K lower. The full mesh's density of states is within 3% of the converged one. The phonons' own mesh wasn't refined. At q = (0.5, 0, 0.5) and q = (0.5, 0.5, 0) in the reciprocal axes of the cell that is given, where a distortion would double the primitive cell, the phonons are merely interpolated, so an instability there could be missed.", "The remaining notes are on the crystal's structure and ground state.", "DFT often gives a metal weak moments that the real one lacks, so this one's may not be real."]}, "run_times": {"this_property": ["r²SCAN single point, 2 runs (14 atoms): 14 s (3×3×3 k-mesh) and 43 s (192 k-points) on 4 vCPUs (Intel Xeon).", "r²SCAN relaxation (14 atoms, 5×5×5 k-mesh, 5 steps): 32 s on 16 vCPUs (Intel Xeon).", "r²SCAN DFPT electron–phonon coupling with its ground state, Boltzmann resistivity and Eliashberg equations (14 atoms, 32 k-points, 4-point q-mesh, 864-point fine k- and q-mesh): 98 min on 60 vCPUs (Intel Xeon).", "Together these used 99 vCPU-hours."]}}